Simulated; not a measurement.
{"formula": "Pd3GaO6", "space_group": "Cmmm", "property": "altermagnetism and spin splitting", "method": {"name": "r²SCAN", "program": "dft", "known_error": "Its classing of a given order agreed with a second analysis for all 137 antiferromagnets in our tests, so it is as sure as the calculated order and structure."}, "notes": ["These values belong to the calculated collinear order, which may well not be the real one, and another order would have others.", "The remaining notes are on the crystal's structure and ground state.", "Without a U, r²SCAN can turn an insulating oxide or halide with moments into a metal.", "r²SCAN can give a metal moments that are too large, or that the real one lacks, and can choose the wrong order."], "structure": {"cell": {"a": 7.238, "b": 9.895, "c": 3.088}, "sites": [["Pd", "2a", 0, 0, 0], ["Pd", "4f", 0.25, 0.25, 0.5], ["Ga", "2b", 0.5, 0, 0], ["O", "4j", 0, 0.3677, 0.5], ["O", "8p", 0.2093, 0.1246, 0]], "relaxed_in": "r²SCAN", "starting_structure": "a calculated one from the Alexandria database"}, "values": {"is_altermagnet": false, "largest_spin_moment_within_a_sphere_μB": 0.21}, "ground_state": {"method": "r²SCAN", "program": "dft", "energy_above_hull_meV_per_atom": 77, "magnetic_order": "antiferromagnetic"}, "notes_on_the_results": {"notes": ["In the calculated order, spins are parallel out to 4.76 Å, and opposed in all of the Pd2–Pd2 pairs at 4.95 Å and in all at 5.83 Å. An element's sites are numbered as they come in the structure. The real crystal's pattern can be another.", "It isn't an altermagnet, since a translation takes one spin's atoms to the other's, which makes the two spins' bands the same at every k-point. None of the orders that were searched is one."]}}